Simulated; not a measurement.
{"formula": "Cs2HfMo3O12", "space_group": "C2/c", "property": "spin–orbit splittings at the band edges", "method": {"name": "r²SCAN with spin–orbit coupling", "program": "dft", "known_error": "In our tests on 11 semiconductors with no atom heavier than tellurium, r²SCAN's split-off energies were typically 5% under the measured ones (in Carrier and Wei, arXiv:cond-mat/0403409), while its gaps are usually too narrow, and its spin splittings have had only one test against measurement (Sakano et al., arXiv:1205.3005)."}, "notes": ["The bands, and so the gap, were made self-consistent with spin–orbit coupling, with no atom moved.", "The crystal has an inversion, which with time reversal keeps every level twofold, so no band's spins are split.", "Coordinates of k are in the reciprocal axes of the conventional cell.", "The remaining notes are on the crystal's structure and ground state.", "In a wide-gap oxide of Ti, V, Nb, Ta, Mo or W, the gap in r²SCAN is typically 0 to 15% below the measured edge of absorption, by our tests."], "structure": {"cell": {"a": 19.428, "b": 6.985, "c": 10.799, "beta": 105.45}, "sites": [["Cs", "8f", 0.1665, 0.4666, 0.0649], ["Hf", "4a", 0, 0, 0], ["Mo", "4e", 0, 0.6129, 0.25], ["Mo", "8f", 0.1305, 0.096, 0.32], ["O", "8f", 0.0105, 0.2407, 0.8928], ["O", "8f", 0.0741, 0.4688, 0.2691], ["O", "8f", 0.0764, 0.1395, 0.4316], ["O", "8f", 0.0807, 0.0983, 0.1514], ["O", "8f", 0.1657, 0.1305, 0.8534], ["O", "8f", 0.2032, 0.2476, 0.3469]], "relaxed_in": "r²SCAN", "starting_structure": "a measured one from the Crystallography Open Database"}, "values": {"r²SCAN_gap_without_the_coupling_eV": 4.22, "r²SCAN_gap_with_the_coupling_eV": 4.21, "valence_top_at": "zone-boundary point k = (0.5, 0.5, −0.5)", "conduction_bottom_at": "Γ", "valence_spin_splitting_meV": 0, "valence_spin_splitting_coefficient_α_eV_Å": 0, "conduction_spin_splitting_meV": 0, "conduction_spin_splitting_coefficient_α_eV_Å": 0}, "ground_state": {"method": "r²SCAN", "program": "dft", "energy_above_hull_meV_per_atom": 0, "magnetic_order": "none"}, "notes_on_the_results": {"notes": ["Without the coupling, neither edge is a threefold level that lies clear of the other bands, so no split-off energy is given.", "The remaining notes are on the crystal's structure and ground state.", "The crystal's relaxation began in space group Cc with 36 atoms in the primitive cell, and ended within 0.03 Å of the higher symmetry of space group C2/c."]}, "run_times": {"this_property": ["r²SCAN+SOC single point with band energies (36 atoms, 16 k-points, with a search for the band edges over many further k-points): 2.0 min on 16 vCPUs (Intel Xeon)."]}}